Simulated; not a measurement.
{"material": "amorphous SiO₂/largely crystalline HfO₂ with an oxide layer of 50% Ca and 50% Y", "family": "dipole layers between amorphous silica and largely crystalline hafnia", "design": {"dopant": "Ca", "codopant": "Y", "share": 50}, "added_cations_1e14_per_cm2": {"Ca": 3.63, "Y": 3.63}, "method": "Learned potentials made this structure. NEP89 quenched the two films, and PET-MAD relaxed them, and then, with every mass set to 25 u, melted the middle of the stack at 5000 K, held it at 3200 K for 4.5 ps, cooled it to 1400 K in 9 ps and then to 100 K, and relaxed it. r²SCAN at 500 eV (PAW, Γ point, dipole correction) then relaxed it for up to 12 steps, towards 0.12 eV/Å. Atoms tagged 0 stayed where the potentials put them, and those tagged 2 moved as one body. The undoped stacks' and crystalline oxides' values were calculated beforehand in the DFT code, with the same PAW files. A threshold shift is the vacuum step of a blank, which is the same stack with a layer of HfO₂, less this stack's.", "check_against_measurements": "This method missed its check: for six elements, differences between mean shifts were 0.32 V off, where 0.25 was allowed and predicting no change gives 0.44. That supports a large change's direction, and not its size. The other quantities are unchecked. No measured shift was compared for Ca. Measured with Y alone, in other stacks: −0.14 V for 0.1 nm of its oxide, and −0.22 V for 0.7 nm (Zheng et al., IEEE Transactions on Electron Devices, 2022).", "limits": "There is no silicon channel, gate metal or fixed charge, and the layer was put at the interface by hand. The potentials have no explicit long-range electrostatics. PET-MAD's energies favour large dipoles more than r²SCAN's do, so it probably exaggerates differences between layers. The slab's free faces can set its gap. The melt's height is fixed by an assumed volume for each oxide, which the added thickness mostly repeats.", "note": "This is one small glass. Its step scatters from glass to glass by 0.6 to 1.2 V, depending on the layer, so only the mean of many is a prediction. A state's shares are as the DFT code divides it among the atoms, and another division would give other shares.", "zero_of_the_shifts": "The blank only adds HfO₂ to HfO₂, which should shift nothing, yet its vacuum step lies 0.26 ± 0.05 V from that of the stack with no layer, for an unknown cause. So the zero of these shifts is unsure by about that much, and those from the blank were mostly more negative than the measured ones.", "threshold_shift_of_all_cells_V": {"mean": -0.735, "standard_error": 0.08, "cells": 128, "mean_from_the_stack_with_no_layer": -0.47}, "r2SCAN": {"vacuum_step_hafnia_less_silica_eV": -1.361, "slab_gap_eV": 4.016, "highest_filled_state_shares": {"Si": 0.04, "O": 0.94, "Hf": 0.0, "Ca": 0.03, "Y": 0.0}, "lowest_empty_state_shares": {"Si": 0.0, "O": 0.4, "Hf": 0.59, "Ca": 0.0, "Y": 0.01}, "threshold_shift_V": -0.472, "largest_force_left_eV_per_angstrom": 0.083, "dopants": {"Ca": {"effective_coordination_number": 4.46, "oxygen_bond_angstrom": 2.327, "share_of_its_oxygens_on_Si": 0.81, "share_of_its_oxygens_on_Hf": 0.31}, "Y": {"effective_coordination_number": 5.42, "oxygen_bond_angstrom": 2.256, "share_of_its_oxygens_on_Si": 0.43, "share_of_its_oxygens_on_Hf": 0.67}}, "Si_O_Si_bridges": 40, "oxygens_on_one_Si": 16, "O_O_bonds": 0}, "structure_from_the_learned_potentials": {"cell_angstrom": [10.5, 10.5, 29.0], "elements": "Si O O O O Si O Si O O O O O O O O Si O O O O Si Si O Si Si Si Si O O O O O O O O O Si O O O Si Si O O O Si O Si Si Si Si O O Si O O O O O O O Si Si O O Si Si O Si O O Hf O O O Hf O O Hf O Hf Hf Hf O O O Hf Hf Hf O O O O O O O O O O O Hf O Hf Hf O O O Hf Hf O Hf O Hf O O O O O Hf Hf O O O O O Hf O O O O Hf Hf O Hf O O O O O O O Hf Hf Ca O O O Ca O O Y O Y Ca O Y Y O Ca O O", "tags": "111110011001101000000000011101110111111111001001100110110110101100000001212111111121211212121212122122221121111111212222212221112212211122221222111111111111111111", "positions_angstrom": [[2.467, 9.725, 10.778], [5.994, 3.915, 11.288], [7.265, 1.075, 13.134], [1.946, 8.355, 10.106], [3.935, 10.329, 10.399], [8.188, 0.898, 6.831], [1.486, 5.811, 5.183], [3.361, 7.98, 12.732], [10.353, 7.203, 11.399], [5.612, 6.841, 7.179], [10.018, 4.666, 8.442], [8.462, 3.355, 10.171], [1.371, 5.461, 14.312], [2.063, 1.444, 7.803], [8.878, 9.096, 10.313], [3.98, 1.221, 5.854], [5.26, 0.381, 6.425], [0.76, 6.857, 7.498], [5.217, 0.581, 8.025], [10.128, 4.132, 5.935], [8.543, 2.496, 7.158], [6.962, 6.324, 7.978], [1.515, 7.2, 6.092], [6.756, 0.891, 6.019], [4.861, 9.972, 9.133], [1.355, 7.014, 10.83], [9.884, 2.53, 10.541], [8.79, 1.548, 13.097], [9.312, 0.175, 5.857], [4.943, 8.058, 12.549], [8.046, 5.223, 12.014], [0.516, 0.086, 16.584], [3.102, 7.544, 6.305], [10.33, 9.513, 12.524], [3.973, 5.044, 13.915], [2.092, 1.169, 14.143], [6.279, 9.465, 9.781], [3.43, 0.934, 15.067], [1.473, 0.316, 10.211], [10.303, 1.732, 9.159], [6.876, 5.529, 9.464], [8.27, 4.618, 13.565], [1.259, 4.335, 5.896], [4.125, 8.691, 8.44], [1.49, 5.795, 9.791], [7.865, 5.227, 7.112], [2.407, 1.551, 6.172], [3.205, 6.154, 16.218], [2.887, 5.981, 14.64], [0.943, 5.465, 8.319], [9.067, 4.085, 7.191], [7.773, 9.164, 9.159], [9.25, 5.516, 14.505], [0.387, 9.993, 7.722], [9.335, 8.513, 11.787], [9.606, 0.891, 14.376], [1.448, 0.438, 5.476], [9.359, 1.381, 11.618], [0.215, 7.776, 14.965], [7.754, 7.709, 8.41], [0.508, 3.336, 11.32], [8.077, 10.421, 8.177], [7.373, 4.447, 10.638], [0.096, 6.21, 15.176], [0.643, 8.482, 5.539], [5.111, 9.277, 6.1], [0.287, 9.986, 6.098], [4.492, 8.036, 6.983], [2.027, 2.975, 5.438], [0.948, 0.635, 8.723], [1.867, 4.512, 7.399], [3.54, 2.316, 16.01], [8.398, 9.713, 22.279], [9.032, 3.156, 13.507], [4.518, 9.706, 23.765], [0.521, 2.712, 19.035], [4.502, 1.116, 19.688], [0.668, 2.924, 16.24], [0.598, 5.897, 19.478], [4.5, 7.803, 19.713], [6.216, 9.198, 15.649], [9.801, 7.886, 19.563], [0.564, 0.952, 23.376], [9.638, 1.704, 16.268], [7.283, 0.964, 21.996], [3.01, 4.419, 18.133], [5.818, 2.759, 19.98], [5.815, 0.959, 23.389], [2.137, 2.72, 17.617], [3.156, 6.197, 22.285], [6.076, 0.813, 18.418], [1.709, 9.699, 23.803], [8.651, 6.224, 20.137], [4.518, 6.201, 23.767], [8.522, 4.332, 18.207], [1.71, 6.197, 23.804], [8.522, 7.941, 18.045], [6.963, 6.213, 23.817], [1.713, 2.698, 23.803], [3.233, 6.253, 20.047], [4.568, 4.457, 21.802], [0.566, 7.95, 23.38], [4.564, 0.954, 21.804], [0.565, 4.45, 23.379], [1.891, 9.764, 17.789], [3.12, 7.623, 14.306], [4.521, 2.709, 23.758], [8.6, 2.628, 20.156], [9.967, 0.934, 19.742], [4.744, 8.003, 16.399], [0.925, 10.197, 19.498], [7.238, 2.638, 18.412], [3.32, 2.748, 20.163], [4.604, 4.395, 19.628], [9.811, 0.964, 21.792], [8.87, 0.923, 18.048], [9.815, 7.958, 21.796], [4.568, 7.949, 21.807], [9.768, 9.713, 23.75], [5.815, 4.459, 23.391], [8.401, 6.213, 22.285], [5.738, 8.374, 18.177], [7.286, 7.961, 21.999], [6.964, 2.71, 23.811], [6.961, 9.71, 23.809], [7.764, 2.388, 16.398], [9.838, 4.38, 19.666], [8.783, 9.682, 20.133], [2.037, 0.949, 21.988], [9.769, 6.207, 23.758], [5.867, 4.139, 17.95], [8.399, 2.714, 22.28], [3.154, 9.7, 22.286], [3.805, 9.701, 20.152], [1.9, 6.317, 18.0], [2.557, 6.785, 11.959], [9.813, 4.461, 21.796], [2.042, 7.948, 21.995], [7.286, 4.466, 22.001], [2.038, 4.449, 21.99], [2.97, 0.988, 18.267], [9.771, 2.709, 23.752], [5.817, 7.957, 23.394], [3.154, 2.701, 22.281], [5.123, 4.347, 15.884], [0.446, 5.776, 16.699], [2.609, 9.401, 12.395], [4.729, 0.761, 14.093], [1.096, 3.187, 13.432], [7.961, 8.306, 12.643], [3.272, 8.02, 17.957], [7.345, 9.739, 17.587], [0.803, 8.056, 18.18], [7.21, 6.144, 18.124], [5.728, 5.882, 12.564], [3.188, 9.992, 15.94], [6.374, 9.586, 13.498], [0.829, 9.776, 14.339], [5.89, 6.459, 16.291], [5.616, 2.569, 13.022], [5.743, 6.155, 19.72], [6.753, 4.417, 14.093]]}, "structure_after_r2SCAN": {"cell_angstrom": [10.5, 10.5, 29.0], "elements": "Si O O O O Si O Si O O O O O O O O Si O O O O Si Si O Si Si Si Si O O O O O O O O O Si O O O Si Si O O O Si O Si Si Si Si O O Si O O O O O O O Si Si O O Si Si O Si O O Hf O O O Hf O O Hf O Hf Hf Hf O O O Hf Hf Hf O O O O O O O O O O O Hf O Hf Hf O O O Hf Hf O Hf O Hf O O O O O Hf Hf O O O O O Hf O O O O Hf Hf O Hf O O O O O O O Hf Hf Ca O O O Ca O O Y O Y Ca O Y Y O Ca O O", "tags": "111110011001101000000000011101110111111111001001100110110110101100000001212111111121211212121212122122221121111111212222212221112212211122221222111111111111111111", "positions_angstrom": [[2.44, 9.695, 10.8], [5.815, 3.702, 10.979], [6.984, 0.951, 12.769], [1.927, 8.335, 10.098], [3.927, 10.308, 10.407], [8.188, 0.898, 6.831], [1.486, 5.811, 5.183], [3.34, 7.86, 12.704], [10.315, 7.118, 11.318], [5.612, 6.841, 7.179], [10.018, 4.666, 8.442], [8.338, 3.274, 9.988], [1.056, 5.377, 14.006], [2.063, 1.444, 7.803], [8.914, 9.076, 10.232], [3.98, 1.221, 5.854], [5.26, 0.381, 6.425], [0.76, 6.857, 7.498], [5.217, 0.581, 8.025], [10.128, 4.132, 5.935], [8.543, 2.496, 7.158], [6.962, 6.324, 7.978], [1.515, 7.2, 6.092], [6.756, 0.891, 6.019], [4.861, 9.972, 9.133], [1.332, 6.979, 10.789], [9.758, 2.493, 10.438], [8.503, 1.426, 12.887], [9.312, 0.175, 5.857], [4.921, 7.844, 12.494], [7.796, 5.091, 11.84], [0.2, 0.044, 16.441], [3.102, 7.544, 6.305], [10.501, 9.47, 12.268], [3.597, 4.672, 13.636], [1.858, 1.054, 13.801], [6.281, 9.468, 9.78], [3.143, 0.749, 14.776], [1.494, 0.32, 10.201], [10.278, 1.708, 9.095], [6.754, 5.503, 9.395], [7.961, 4.462, 13.368], [1.259, 4.335, 5.896], [4.125, 8.691, 8.44], [1.537, 5.76, 9.767], [7.865, 5.227, 7.112], [2.407, 1.551, 6.172], [2.849, 5.684, 15.998], [2.609, 5.675, 14.415], [0.943, 5.465, 8.319], [9.067, 4.085, 7.191], [7.769, 9.164, 9.138], [8.906, 5.437, 14.262], [0.387, 9.993, 7.722], [9.392, 8.496, 11.681], [9.189, 0.648, 14.18], [1.448, 0.438, 5.476], [9.226, 1.308, 11.474], [-0.026, 7.675, 14.738], [7.754, 7.709, 8.41], [0.319, 3.338, 11.241], [8.077, 10.421, 8.177], [7.211, 4.322, 10.463], [-0.217, 6.104, 14.886], [0.643, 8.482, 5.539], [5.111, 9.277, 6.1], [0.287, 9.986, 6.098], [4.492, 8.036, 6.983], [2.027, 2.975, 5.438], [0.948, 0.635, 8.723], [1.867, 4.512, 7.399], [3.177, 2.099, 15.758], [7.894, 9.364, 21.938], [8.744, 3.002, 13.387], [4.014, 9.358, 23.424], [-0.006, 2.38, 18.605], [4.055, 0.782, 19.374], [0.256, 2.756, 15.819], [0.091, 5.572, 19.114], [4.044, 7.464, 19.376], [5.921, 8.91, 15.457], [9.369, 7.466, 19.237], [0.06, 0.603, 23.035], [9.173, 1.583, 16.004], [6.779, 0.616, 21.655], [2.45, 4.058, 17.904], [5.339, 2.433, 19.666], [5.311, 0.61, 23.048], [1.664, 2.391, 17.24], [2.652, 5.849, 21.944], [5.657, 0.452, 18.152], [1.205, 9.351, 23.462], [8.152, 5.849, 19.814], [4.014, 5.852, 23.426], [8.069, 3.985, 17.866], [1.206, 5.848, 23.462], [8.169, 7.51, 17.688], [6.459, 5.864, 23.476], [1.209, 2.349, 23.462], [2.723, 5.957, 19.69], [4.064, 4.108, 21.46], [0.062, 7.601, 23.039], [4.06, 0.606, 21.463], [0.061, 4.101, 23.038], [1.537, 9.507, 17.571], [3.093, 7.319, 14.236], [4.017, 2.36, 23.417], [8.115, 2.29, 19.825], [9.49, 0.603, 19.393], [4.456, 7.668, 16.084], [0.544, 10.01, 19.227], [6.747, 2.297, 18.108], [2.845, 2.39, 19.865], [4.097, 4.049, 19.3], [9.307, 0.615, 21.451], [8.381, 0.656, 17.692], [9.311, 7.609, 21.455], [4.064, 7.6, 21.466], [9.264, 9.364, 23.409], [5.31, 4.111, 23.05], [7.897, 5.864, 21.944], [5.403, 7.963, 17.938], [6.782, 7.612, 21.658], [6.46, 2.362, 23.47], [6.456, 9.362, 23.467], [7.262, 2.178, 16.067], [9.364, 4.036, 19.326], [8.306, 9.332, 19.719], [1.533, 0.601, 21.647], [9.265, 5.859, 23.417], [5.382, 3.817, 17.657], [7.895, 2.365, 21.939], [2.65, 9.352, 21.945], [3.288, 9.355, 19.776], [1.519, 6.02, 17.703], [2.53, 6.697, 11.902], [9.308, 4.112, 21.454], [1.537, 7.599, 21.654], [6.782, 4.118, 21.66], [1.533, 4.1, 21.649], [2.607, 0.715, 17.933], [9.267, 2.36, 23.411], [5.313, 7.608, 23.053], [2.65, 2.352, 21.94], [4.888, 3.901, 15.523], [0.068, 5.593, 16.387], [2.662, 9.299, 12.392], [4.517, 0.595, 13.922], [0.857, 3.062, 13.34], [8.063, 8.384, 12.603], [2.907, 7.722, 17.561], [7.007, 9.363, 17.43], [0.465, 7.796, 18.012], [6.738, 5.793, 17.853], [5.297, 5.543, 12.277], [2.74, 9.81, 15.569], [6.314, 9.413, 13.361], [0.6, 9.714, 14.243], [5.537, 6.108, 15.954], [5.235, 2.258, 12.561], [5.235, 5.786, 19.439], [6.424, 4.187, 13.787]]}, "run_times": ["melt and quench of 2 cells with the learned potential PET-MAD, 64 runs (162 atoms): 2,284 to 5,014 s each on 4 vCPUs (AMD EPYC, Intel Xeon).", "r²SCAN relaxation, 128 runs (162 atoms): 101 to 951 s each on 16 vCPUs (AMD EPYC, Intel Xeon).", "HSE06 single point, 4 runs (162 atoms): 421 to 576 s each on 16 vCPUs (AMD EPYC)."]}